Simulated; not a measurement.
{"formula": "BaIrSn2Ge", "space_group": "I4mm", "property": "plasma frequency and Fermi velocity", "method": {"name": "r²SCAN", "program": "The DFT code and BoltzTraP2 26.3.1", "known_error": "In our tests on 28 metals, its plasma frequencies missed the measured ones by 13% in the median and were mostly too high, most of all in the magnets Fe and FeSn, at 1.7 and 2.6 times the measured."}, "notes": ["BoltzTraP2 interpolated the bands from 153 irreducible k-points. The sums over the Fermi surface are at 300 K, without spin–orbit coupling. The plasma frequency is Drude's, unscreened. All electrons are taken to have one mean free path λ, which isn't calculated. Correlations that make electrons heavier are left out."], "values": {"plasma_frequency_eV": 3.43, "rms_fermi_velocity_1e5_m_per_s": 5.24, "resistivity_times_mean_free_path_1e-16_ohm_m2": 23.8, "lowest_plasma_frequency_eV": 3.03, "highest_plasma_frequency_eV": 4.13, "resistivity_times_mean_free_path_along_best_axis_1e-16_ohm_m2": 16.9, "resistivity_times_mean_free_path_along_worst_axis_1e-16_ohm_m2": 29.9}, "structure": {"cell": {"a": 4.779, "c": 10.905}, "sites": [["Ba", "2a", 0, 0, 0], ["Ir", "2a", 0, 0, 0.3515], ["Sn", "4b", 0, 0.5, 0.2438], ["Ge", "2a", 0, 0, 0.5705]], "relaxed_in": "r²SCAN", "starting_structure": "a calculated one from the Open Quantum Materials Database"}, "ground_state": {"method": "r²SCAN", "program": "dft", "energy_above_hull_meV_per_atom": 0, "magnetic_order": "none"}, "notes_on_the_results": {"notes": ["The plasma frequency is 3.03 eV in the ab plane and 4.13 along c, with a root mean square of 3.43. On their own k-mesh, these sums have 0.41 states per eV and atom at the Fermi level.", "The resistivity times λ is 29.9 × 10⁻¹⁶ Ω m² in the ab plane and 16.9 along c, with a harmonic mean of 23.8."]}, "run_times": {"this_property": ["r²SCAN single point with band energies, 3 runs (5 atoms, 400 k-points): from 16 s (bands at 66 k-points) to 48 s (bands at 320 k-points) on 4 vCPUs (AMD EPYC), summing to 92 s.", "BoltzTraP2, band interpolation and Boltzmann transport, 2 runs (5 atoms, 4 bands): 3 s (66 irreducible k-points) and 3 s (153 irreducible k-points) on 4 vCPUs (AMD EPYC).", "Together these used 6.5 vCPU-minutes."]}}